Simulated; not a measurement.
{"formula": "LiHgUCl6", "space_group": "P312", "property": "altermagnetism and spin splitting", "method": {"name": "r²SCAN+rVV10", "program": "dft", "known_error": "Its classing of a given order agreed with a second analysis for all 137 antiferromagnets in our tests, so it is as sure as the calculated order and structure."}, "notes": ["The values leave out spin–orbit coupling.", "The remaining notes are on the crystal's structure and ground state.", "A partly filled 5f shell has several states in r²SCAN, and a calculation can end in one that is up to 0.1 eV per atom above the lowest, with another gap and another ranking of the magnetic orders. In our tests against measurement, r²SCAN bound uranium's fluorides and chlorides too strongly, by 0.06 to 0.24 eV per atom, and most at its highest valences.", "The moments on uranium are the spins alone, without the orbital moment, which opposes the spin and is usually as large or larger. The real moments on uranium, and their order, may be quite different, or they may vanish.", "r²SCAN puts the filled 5f levels of uranium too high and the empty ones too low, so the real gap may be much wider than r²SCAN's, as it was by 1.5 to 2 eV in our tests of three dioxides.", "With spin–orbit coupling a gap in r²SCAN+rVV10 is usually too narrow, so it needn't be nearer the real one than the gap without.", "r²SCAN+rVV10 can choose the wrong magnetic order, or give one to a crystal that really has none."], "caution": "The crystal's structure or ground state is in some doubt; see the notes after the results.", "structure": {"cell": {"a": 6.433, "c": 8.201}, "sites": [["Li", "1a", 0, 0, 0], ["Hg", "1d", "1/3", "2/3", 0.5], ["U", "1e", "2/3", "1/3", 0], ["Cl", "6l", 0.3362, 0.0183, 0.1769]], "relaxed_in": "r²SCAN+rVV10", "starting_structure": "a calculated one from the Alexandria database"}, "values": {"is_altermagnet": false, "largest_spin_moment_within_a_sphere_μB": 1.13}, "ground_state": {"method": "r²SCAN+rVV10", "program": "dft", "energy_above_hull_meV_per_atom": 124, "magnetic_order": "antiferromagnetic"}, "notes_on_the_results": {"notes": ["In the calculated order, spins are parallel out to 6.43 Å, and opposed in all of the U–U pairs at 8.20 Å and in all at 10.42 Å. The real crystal's pattern can be another.", "It isn't an altermagnet, since a translation takes one spin's atoms to the other's, which makes the two spins' bands the same at every k-point. None of the orders that were searched is one.", "The remaining notes are on the crystal's structure and ground state.", "The crystal's strongest bonds, judged by their lengths, formed layers before its relaxation, and now form a three-dimensional network."]}}